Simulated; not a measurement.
{"formula": "NbFe2Ni", "space_group": "P4/mmm", "property": "magnetocrystalline anisotropy and orbital moments", "method": {"name": "r²SCAN with spin–orbit coupling, in the projected form, by second variation, summed by tetrahedra, without the spins' canting", "program": "dft", "known_error": "On 20 ferromagnetic metals in our tests, given their measured structures and orders, it had the measured easy direction for 16 and the anisotropy constant within a factor of two for 10, but another order can reverse its sign. r²SCAN has no unique form for spins that can tilt. On 60 random magnets with small cells, in the DFT code but with smearing, older PAW data and coarser k-meshes, the spin–orbit part in its multicollinear form, which we trust less, differed from the projected form's by a median of 21%, and had the other sign for 6."}, "notes": ["The anisotropy field is 2K/M, the magnetic hardness is √(K/μ₀M²), and the bound on the energy product is for a coercivity as large as that field.", "The anisotropy is for 0 K, and includes the dipolar energy. We haven't tested the orbital moments against measurements.", "The remaining notes are on the crystal's structure and ground state.", "r²SCAN puts the magnetic metals Cr, Fe and Co too low in energy beside many of their compounds, so one that has been made can seem unstable, most of all where that element is among its competing phases.", "r²SCAN can give a metal moments that are too large, or that the real one lacks, and can choose the wrong order."], "structure": {"cell": {"a": 3.667, "c": 3.733}, "sites": [["Nb", "1a", 0, 0, 0], ["Fe", "2e", 0, 0.5, 0.5], ["Ni", "1c", 0.5, 0.5, 0]], "relaxed_in": "r²SCAN", "starting_structure": "a calculated one from the Alexandria database"}, "values": {"anisotropy_constant_MJ_per_m3": 1.01, "anisotropy_energy_meV_per_magnetic_atom": 0.16, "easy_axis": "c", "direction_is_clear_of_the_k_point_error": true, "anisotropy_field_T": 3.9, "magnetic_hardness_parameter": 1.72, "bound_on_the_energy_product_kJ_per_m3": 86, "spin_magnetisation_T": 0.66, "orbital_moments_μB": {"spins along c": {"Nb": -0.007, "Fe": 0.05, "Ni": 0.013}, "spins along a": {"Nb": -0.015, "Fe": 0.044, "Ni": 0.006}}}, "ground_state": {"method": "r²SCAN", "program": "dft", "energy_above_hull_meV_per_atom": 133, "magnetic_order": "ferrimagnetic"}, "notes_on_the_results": {"notes": ["Spin–orbit coupling is added to the collinear state by second variation. In r²SCAN the spin moments within atomic spheres are Nb −0.67, Fe 2.11, Ni −0.19 μB. The magnetic atoms are taken to be those of Fe.", "The easy axis is c. Spins at right angles to it, along a, cost 0.159 meV per magnetic atom more, so K = 1.01 MJ/m³, to within about 0.02 from the k-points and how they are summed.", "In meV per magnetic atom, the energy along a less that along c is made of +0.210 from spin–orbit coupling in second variation with smearing, −0.002 from removing the smearing and −0.049 from the dipolar fields between the atoms (without a sample's shape). Half the change in each element's spin–orbit energy is Nb +0.056, Fe +0.138, Ni +0.013. That splits what two elements cause together equally between them, and would add up to the first part if second order were exact.", "Orbital moments are means over a site's atoms, projected on orthogonalised (Löwdin) atomic orbitals, in second variation, and positive where parallel to the atom's spin.", "The dipolar part is summed over the spin density of the run without spin–orbit coupling. It leaves out each atom's field on itself, taking an atom to be all the points that lie nearest to it.", "In its projected form, r²SCAN sees the spin density only along the direction that is being tested, so a tilt of the spins away from that direction has no exchange field. Symmetry lets the spins cant when they lie along some of these directions. The projected form leaves out the energy of that canting, which can exceed the whole anisotropy, and reverse its sign.", "The finest k-mesh has 5,488 points. The directions' energies are summed on it by tetrahedra, which have no smearing but converge more slowly with the k-mesh. The density, the spin and orbital moments and the elements' shares have a Gaussian smearing of 0.1 eV. The PAW data and the cutoff, of 561 eV, are the defaults of the DFT code."]}, "run_times": {"this_property": ["r²SCAN single point (4 atoms, 686 k-points, spin-polarised): 36 s on 4 vCPUs (Intel Xeon).", "NumPy and SciPy, dipolar sum over the spin density: 3 s on 4 vCPUs (Intel Xeon).", "r²SCAN single point with force-theorem magnetic anisotropy, continued from the converged state (4 atoms, 686 k-points, 5,488-point k-mesh for the non-self-consistent bands, spin-polarised): 2.9 min on 4 vCPUs (Intel Xeon).", "Together these used 14 vCPU-minutes."]}}